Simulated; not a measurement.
{"formula": "Mn2Fe", "space_group": "Cm", "property": "relaxed structure and formation energy", "method": {"name": "r²SCAN", "program": "dft", "known_error": "On magnetic metals in our tests, it missed measured formation enthalpies by 0.08 eV per atom and volumes by 2% on average. Its competing phases and elements may have used any of our builds. Put on one zero, their energies agreed within 0.13 meV per atom in nine of ten, but about one magnetic run in fifty ended in another state."}, "notes": ["A learned potential took the relaxation's first steps, and DFT finished it. No distortion of lower symmetry was looked for, except any that an order of spins or orbitals brings, so the crystal may be unstable against one.", "The hull is built from a list of measured and predicted phases of these elements, in the same method. Most of those were relaxed by a learned potential and then loosely by DFT, which in a few left the potential's cell as it was.", "In our tests the cohesive energies of 22 transition metals missed by 0.4 eV per atom on average, and a compound carries its elements' errors in proportion.", "The states at the Fermi level are averaged over about 0.1 eV.", "A label such as Mn1 counts that element's sites, in the structure's order.", "The formation energy is relative to antiferromagnetic δ-Mn (lower in r²SCAN than its usual form) and ferromagnetic bcc Fe.", "r²SCAN puts the magnetic metals Cr, Fe and Co too low in energy beside many of their compounds, so one that has been made can seem unstable, most of all where that element is among its competing phases. In our tests, the formation energies of CoSb, Co₂P, Zr₂Co, HfCo₂, FeGe, FeSi and Cr₃Si lay about 0.1 to 0.2 eV per atom above measured ones, but those of Pt's alloys with Cr or Fe (CrPt₃, FePt, FePt₃ and Fe₃Pt) lay about as far below.", "r²SCAN can give a metal moments that are too large, or that the real one lacks, and can choose the wrong order.", "r²SCAN's large moments on Mn made several metals' volumes over 5% too large in our tests."], "caution": "Some of these results are doubtful; see the notes after them.", "structure": {"cell": {"a": 8.969, "b": 3.197, "c": 5.713, "beta": 108.33}, "sites": [["Mn", "2a", 0, 0, 0], ["Mn", "2a", 0.0034, 0, 0.5067], ["Mn", "2a", 0.3364, 0, 0.6762], ["Mn", "2a", 0.6724, 0, 0.3535], ["Fe", "2a", 0.3251, 0, 0.1591], ["Fe", "2a", 0.6728, 0, 0.8613]], "relaxed_in": "r²SCAN", "before_relaxation": {"source": "a calculated one from the Alexandria database", "space_group": "Cm", "cell": {"a": 9.012, "b": 2.472, "c": 5.843, "beta": 104.15}, "sites": [["Mn", "2a", 0, 0, 0], ["Mn", "2a", 0.0573, 0, 0.6135], ["Mn", "2a", 0.3323, 0, 0.6666], ["Mn", "2a", 0.6693, 0, 0.3308], ["Fe", "2a", 0.3896, 0, 0.2783], ["Fe", "2a", 0.7245, 0, 0.9449]]}}, "values": {"formation_energy_eV_per_atom": 0.051, "energy_above_hull_meV_per_atom": 51, "cohesive_energy_eV_per_atom": 3.66, "band_gap_eV": 0.0, "states_at_fermi_level_per_eV_per_atom": 0.55, "unenhanced_sommerfeld_coefficient_mJ_per_K2_per_mol_of_atoms": 1.29, "density_g_per_cm3": 7.08, "volume_Å3_per_atom": 12.96, "magnetic_order": "antiferromagnetic", "kind_of_order_is_decided_in_this_method": true, "net_moment_μB_per_formula_unit": 0.0, "dimensions_of_bonding": 3, "is_polar": true, "nearest_neighbours_Å": {"Fe–Fe": 2.42, "Mn–Fe": 2.52, "Mn–Mn": 2.53}, "neighbours": {"Mn1": "6 Fe at 2.52 to 2.79 Å and 6 Mn at 2.53 to 2.89 Å", "Mn2": "8 Mn at 2.54 to 2.89 Å and 4 Fe (2 at 2.65 and 2 at 2.66 Å)", "Mn3": "7 Mn (4 at 2.53, 2 at 2.58 and 1 at 2.84 Å) and 5 Fe at 2.61 to 2.92 Å", "Mn4": "7 Mn at 2.53 to 2.82 Å and 5 Fe at 2.57 to 2.96 Å", "Fe1": "2 Fe at 2.42 Å and 10 Mn at 2.57 to 2.96 Å", "Fe2": "2 Fe at 2.42 Å and 10 Mn at 2.52 to 2.90 Å"}, "lowest_mixture_of_other_formulas": [{"formula": "Mn", "share_of_atoms": 0.667}, {"formula": "Fe", "share_of_atoms": 0.333}], "energy_above_that_mixture_meV_per_atom": 51}, "notes_on_the_results": {"notes": ["The crystal's relaxation moved far from the starting structure.", "Another structure of this formula, one from Alexandria in space group I4/mmm, lies 1 meV per atom below the crystal, which counts as a tie, and has nearly the same volume."]}, "run_times": {"relaxation_and_ground_state": ["The learned potential PET-OMat, first guess at the structure, which DFT may not use (6 atoms): 13 s on 4 vCPUs (AMD EPYC).", "r²SCAN single point (6 atoms, 144 k-points, spin-polarised): 2.9 min on 4 vCPUs (AMD EPYC).", "r²SCAN single point (6 atoms, 768 k-points, spin-polarised, light settings): 2.4 min on 16 vCPUs (AMD EPYC).", "r²SCAN relaxation, 8 runs (spin-polarised): from 20 s (6 atoms, 525 k-points, 4 steps) to 1.8 min (6 atoms, 750 k-points, 17 steps) on 16 vCPUs (AMD EPYC), summing to 6.2 min.", "r²SCAN single point, 29 runs (6 atoms, spin-polarised, light settings): from 23 s (576 k-points) to 75 s (768 k-points) on 4 vCPUs (AMD EPYC), summing to 16 min.", "r²SCAN single point, 26 runs (spin-polarised): from 12 s (12 atoms, 288 k-points, light settings) to 28 s (12 atoms, 576 k-points) on 16 vCPUs (AMD EPYC), summing to 7.2 min.", "r²SCAN single point, with its SCF unconverged (6 atoms, 768 k-points, spin-polarised, light settings): 12 min on 4 vCPUs (AMD EPYC).", "r²SCAN single point with band energies (12 atoms, 576 k-points, bands at 420 k-points, spin-polarised): 67 s on 16 vCPUs (AMD EPYC).", "Together these used 6.6 vCPU-hours."]}}